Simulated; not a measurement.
{"formula": "Cu3Ni(OH)6Cl2", "space_group": "R-3m", "property": "electronic permittivity and Born charges", "method": {"name": "HSE06 perturbation theory, with the ions held, on the structure from r²SCAN+U (U = 2.4 eV on Ni), in its magnetic order and averaged over that order's domains", "program": "dft", "known_error": "In our tests of HSE06 on 15 magnetic insulators, beside four in which it gave no value or didn't finish, the electronic permittivity was typically 6% from the measured one, and no crystal's mean error was much over 10%, except in two compounds of Eu, whose values were 20 and 51% too high, but no tested crystal was molecular or hydrogen-bonded."}, "notes": ["The indices and the reflectance, at normal incidence, hold well below the gap and above the vibrations, and the polarisability is by Clausius and Mossotti's relation. A single permittivity is a mean over directions, and the single index and the reflectance follow from the mean electronic permittivity. The principal indices are listed lowest first, and the birefringence is their spread.", "Tensors have x along a and y in the plane of a and b, and a Born tensor is that of the atom at its site's listed position, with a row for each direction of the field.", "The structure's stability wasn't tested in HSE06.", "The remaining notes are on the crystal's structure and ground state.", "r²SCAN+U can choose the wrong magnetic order, or give one to a crystal that really has none."], "caution": "Some of these results are doubtful; see the notes after them.", "values": {"electronic_permittivity": 3.27, "refractive_index": 1.81, "principal_refractive_indices": [1.793, 1.814, 1.814], "birefringence": 0.021, "reflectance_below_the_gap": 0.083, "electronic_polarisability_Å3_per_formula_unit": 19.2, "electronic_permittivity_tensor": [[3.29, 0, 0], [0, 3.29, 0], [0, 0, 3.22]], "born_charges_e": [{"site": "Cu", "mean": 2.03, "tensor": [[1.88, 0, 0], [0, 2.37, -0.45], [0, -0.28, 1.84]]}, {"site": "Ni", "mean": 1.91, "tensor": [[1.63, 0, 0], [0, 1.63, 0], [0, 0, 2.47]]}, {"site": "O", "mean": -1.47, "tensor": [[-1.45, -0.07, 0.1], [-0.07, -1.53, -0.06], [0.24, -0.14, -1.41]]}, {"site": "H", "mean": 0.57, "tensor": [[0.74, -0.31, -0.38], [-0.31, 0.38, 0.22], [-0.46, 0.26, 0.59]]}, {"site": "Cl", "mean": -1.31, "tensor": [[-1.2, 0, 0], [0, -1.2, 0], [0, 0, -1.52]]}]}, "structure": {"cell": {"a": 6.879, "c": 13.688}, "sites": [["Cu", "9d", 0.5, 0, 0.5], ["Ni", "3a", 0, 0, 0], ["O", "18h", 0.1254, 0.8746, 0.1057], ["H", "18h", 0.1332, 0.8668, 0.5905], ["Cl", "6c", 0, 0, 0.3121]], "relaxed_in": "r²SCAN+U (U = 2.4 eV on Ni)", "starting_structure": "a calculated one from the Materials Project"}, "ground_state": {"method": "r²SCAN+U", "program": "dft", "energy_above_hull_meV_per_atom": 0, "magnetic_order": "antiferromagnetic", "kind_of_order_is_decided_in_this_method": false}, "notes_on_the_results": {"notes": ["Where the gap without exact exchange is narrow or closed, as it is here, HSE06's electronic permittivity can be far off.", "The remaining notes are on the crystal's structure and ground state.", "The magnetic order is undecided, since the lowest states are too close to rank with confidence.", "A non-collinear magnetic order, of which none was calculated, is likely to be lower.", "In its magnetic order, a distortion shifts atoms by up to 0.02 Å, which is averaged out in the structure that is given.", "The crystal has moments on Cu, which has no U, and in our tests on such compounds the gap in r²SCAN+U was typically a third of HSE06's."]}, "run_times": {"this_property": ["HSE06 single point (36 atoms, 24 k-points, spin-polarised): 71 s on 16 vCPUs (AMD EPYC).", "HSE06 DFPT permittivity and Born charges with their ground state (36 atoms, 24 k-points, further k-points of its own for the field's response, spin-polarised): 7.9 min on 32 vCPUs (AMD EPYC).", "Together these used 4.5 vCPU-hours."]}}